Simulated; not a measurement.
{"formula": "Na2Se", "space_group": "Fm-3m", "property": "point defect", "of": {"defect": "Mg on Na's site"}, "method": {"name": "r²SCAN+rVV10 supercell at one k-point, searched from several starting structures in PBEsol, corrected for its size, and set against HSE06's band edges", "program": "VASP 6.6.1, with our DFT code for the band edges and the permittivity, and pydefect 0.10.1 for the correction"}, "notes": ["Charges from +1 to −1 were calculated, in a supercell of 48 atoms whose images lie 11.7 Å apart. There, at one mean-value k-point, away from Γ, VASP relaxed ten defect structures with PBEsol, and then, with r²SCAN+rVV10, the best at each charge that the defect held. A relaxation stops, often at its first step in the second functional, once it is predicted to gain under 4 meV more in the first or 8 meV in the second, and that gain is counted. One that runs out of steps may have up to 50 meV left. The size correction (after Kumagai and Oba) uses a static permittivity of 6.3.", "The remaining notes are on the crystal's structure and ground state.", "The gap in r²SCAN+rVV10 is typically 20 to 30% too narrow, by our tests."], "caution": "Some of these results are doubtful; see the notes after them.", "structure": {"cell": {"a": 6.751}, "sites": [["Na", "8c", 0.25, 0.25, 0.25], ["Se", "4a", 0, 0, 0]], "relaxed_in": "r²SCAN+rVV10", "starting_structure": "a measured one from the Crystallography Open Database"}, "values": {"host_band_gap_eV": 3.04, "stable_charges": [1, 0], "transition_levels": [{"charges": "+1/0", "above_valence_band_eV": 2.96, "below_conduction_band_eV": 0.09, "kind": "shallow donor"}], "formation_energy_with_fermi_level_at_valence_band_top_eV": {"+1": -2.14, "0": 0.82}, "formation_energy_with_fermi_level_in_mid_gap_eV": -0.62, "growth_for_these_energies": {"favours_the_defect": "most", "chemical_potentials_from_elements_at_0_K_eV": {"Mg": 0.0, "Na": -0.34}, "in_equilibrium_with": ["elemental Mg", "solid Na₆MgSe₄ (structure by analogy)"]}}, "ground_state": {"method": "r²SCAN+rVV10", "program": "our DFT code", "energy_above_hull_meV_per_atom": 0, "magnetic_order": "none"}, "notes_on_the_results": {"notes": ["Aligned by the mean electrostatic potential, HSE06's valence-band top lies 0.33 eV below r²SCAN+rVV10's, and its conduction-band bottom 0.06 eV above r²SCAN+rVV10's, whose gap is 2.65 eV with the supercell's settings. Unless it is said below, a deep level stays put while those edges move, so its depth changes by that edge's shift.", "The level (+1/0) is shallow: no deeper state of its electron was found by a search that began in PBEsol, and a hydrogen-like model with a calculated band mass of 0.26 free-electron masses binds it by roughly 0.089 eV.", "At a charge of +1, it has 4 Se at 2.68 Å and 6 Na at 3.45 Å, where Na had 4 Se at 2.92 Å and 6 Na at 3.38 Å.", "At a charge of −1 the extra electrons spread widely from each of the search's usual starting structures that settled in PBEsol, whose conduction band lies too low. So four distorted starting structures were relaxed again at a k-point where that band lies 1.03 eV higher. None gave a settled structure with those electrons localised in the gap. A DX centre isn't ruled out.", "With the Fermi level less than 2.14 eV above the valence-band top its energy is below zero, so it would form until it had pushed the Fermi level back.", "Only the nearest neighbours are listed, so longer bonds may be left out. HSE06 often makes so wide a gap too narrow, by a few tenths of an eV or, in the widest, by over 2 eV, so levels may lie further from one edge or both than is given, and one just inside the true gap may be missed. The edges' error also passes into the formation energies of charged states, and of those with a shallow or localised carrier.", "The remaining notes are on the crystal's structure and ground state.", "Learned potentials relaxed some other structures of this formula and put them higher, and DFT didn't calculate them, so one may still be lower."], "on_the_method": {"known_error": "Twenty donors' levels were 0.15 eV from measured ones on average, but the seven deeper than 0.1 eV were 0.4 off and the worst 1.4; formation energies were 0.5 eV off for Schottky and Frenkel pairs, nearly all in halides, and a like calculation of neutral oxygen vacancies was 0.8 eV off."}}, "run_times": {"this_property": ["Our DFT code, r²SCAN single point, 2 runs (3 atoms): 4 s (5×5×5 k-mesh) and 5 s (8×8×8 k-mesh) on 4 vCPUs (AMD EPYC).", "Our DFT code, r²SCAN single point with band energies, 2 runs (3 atoms, 5×5×5 k-mesh): 5 s (bands at 9 k-points) and 6 s (bands at 47 k-points) on 4 vCPUs (AMD EPYC).", "Our DFT code, HSE06 single point with band energies (3 atoms, 5×5×5 k-mesh, bands at 1 k-point): 8 s on 16 vCPUs (AMD EPYC).", "Our DFT code, r²SCAN single point with band energies (3 atoms, 6×6×6 k-mesh, bands at 4 k-points): 6 s on 4 vCPUs (AMD EPYC).", "Our DFT code, r²SCAN DFPT Γ-point phonons, permittivity and Born charges with their ground state (3 atoms, 6×6×6 k-mesh, further k-points of its own for the field's response): 21 s on 4 vCPUs (AMD EPYC).", "pydefect, finite-size charge corrections, 9 runs: 2 to 3 s each on 4 vCPUs (AMD EPYC), summing to 19 s.", "Its runs, timed or not, include those on the perfect crystal, and any on an element, but not those behind its hull of competing phases."]}}